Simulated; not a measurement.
{"formula": "TmFe6Ga6", "space_group": "Immm", "property": "orbital make-up of the electronic states", "method": {"name": "r²SCAN, with Löwdin's projections of the states", "program": "our DFT code", "known_error": "In our tests on 61 crystals, our DFT code and VASP agreed within 0.05 eV on a centre and 1 point on a share nine times in ten, but another choice of orbitals often changes a share by 10 to 60% of itself, and typically moves a centre by 0.1 eV, or by 0.3 for an early metal's d and 0.7 for a metal's p."}, "notes": ["Our DFT code projects the states on free atoms' orbitals, made orthogonal by Löwdin's method, and our own script averages over energy, so counts and shares are approximate.", "A shell's centre is the mean energy of the middle 80% of its filled states, over all its element's atoms, and its marks are the means around their 10% and 90% points. Its count includes its share of the bonds, so a formally empty shell has one too.", "Energies are from the Fermi level, and states are counted down to −12 eV, or −17 for Tm 5d, Ga 4s and Ga 4p. A shell may have gaps between its marks, so its centre is a mean and needn't be a level. Weight in a distant band can pull a mark far out, and the centre too.", "Densities of states are of both spins, and are converged to about 5%, except beside narrow peaks and in dips. Those at the Fermi level are averaged over about 0.1 eV, so beside a steep edge they take in its tail.", "The rest of the states lies in shells that aren't named, such as most elements' outer s, or in no orbital, as between the atoms. Most metals' empty p shells aren't projected on, so their neighbours' counts and shares take in part of that weight.", "The d shell of Tm is wide enough to take in part of the neighbours' states, so its weight in the filled states and at the Fermi level can be too high.", "The remaining notes are on the crystal's structure and ground state.", "Tm is calculated as trivalent, with its 4f electrons held in the core, so their moment and levels are left out. Its PAW file is pslibrary's, regenerated with an added f projector that was set by agreement with VASP.", "r²SCAN can give a metal moments that are too large, or that the real one lacks, and can choose the wrong order."], "values": {"filled_shells": {"Tm 5d": {"electrons_per_atom": 2.4, "centre_eV": -2.87, "lower_mark_eV": -7.1, "upper_mark_eV": -0.5}, "Fe 3d": {"electrons_per_atom": 6.8, "centre_eV": -2.48, "lower_mark_eV": -4.4, "upper_mark_eV": -0.8}, "Ga 4s": {"electrons_per_atom": 1.2, "centre_eV": -6.68, "lower_mark_eV": -9.9, "upper_mark_eV": -2.4}, "Ga 4p": {"electrons_per_atom": 2.3, "centre_eV": -3.55, "lower_mark_eV": -8.1, "upper_mark_eV": -0.8}}, "states_at_the_fermi_level_per_eV_per_atom": 0.39, "mean_states_per_eV_per_atom_in_ranges_from_the_fermi_level": {"−1.5 to 0 eV": 0.73, "−0.3 to 0 eV": 0.44, "0 to 0.3 eV": 0.47, "0 to 1.5 eV": 0.51}, "shares_at_the_fermi_level_percent": {"Fe 3d": 56, "Ga 4p": 30, "Tm 5d": 7, "Ga 4s": 3, "the rest": 4}, "states_at_the_fermi_level_per_eV_per_atom_of_its_element": {"Tm 5d": 0.36, "Fe 3d": 0.47, "Ga 4s": 0.024, "Ga 4p": 0.26}}, "structure": {"cell": {"a": 4.998, "b": 8.512, "c": 8.594}, "sites": [["Tm", "2a", 0, 0, 0], ["Fe", "4h", 0, 0.258, 0.5], ["Fe", "8k", 0.25, 0.25, 0.25], ["Ga", "4g", 0, 0.3328, 0], ["Ga", "4i", 0, 0, 0.3447], ["Ga", "4j", 0.5, 0, 0.1854]], "relaxed_in": "r²SCAN", "starting_structure": "a calculated one from the Materials Project"}, "ground_state": {"method": "r²SCAN", "program": "our DFT code", "energy_above_hull_meV_per_atom": 0, "magnetic_order_without_4f_moments": "ferromagnetic"}, "notes_on_the_results": {"notes": ["Within 1.5 eV of the Fermi level the density of states, per eV and atom and averaged over about 0.1 eV, is highest (1.11) at the lower end of that range. Within 1.5 eV of the Fermi level it is lowest (0.39) at −0.05 eV."]}, "run_times": {"this_property": ["Our DFT code, r²SCAN single point with density of states (13 atoms, 8×8×8 k-mesh, 15×15×15 k-mesh for the density of states, spin-polarised): 2.7 min on 16 vCPUs (AMD EPYC)."]}}